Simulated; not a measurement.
{"material": "Ti₃Pt on Si(110)", "family": "metallic compounds on silicon and germanium", "design": {"semiconductor": "Si", "face": "(110)", "contact": "Ti3Pt"}, "name": "Ti₃Pt on Si(110)", "semiconductor": "Si", "semiconductor_face": "(110)", "contact": "Ti3Pt", "contact_structure": "relaxed from COD 1523943", "contact_space_group": "Pm-3n", "spin": "none, so any magnetic order is left out", "terminating_element": null, "segregated_element": null, "method": "Periodic cells of alternating semiconductor and contact, each with two interfaces and its own orientation of the contact, which takes the strain. The learned potential PET-MAD chose each cell's endings and arrangement. Our DFT code then relaxed all but the semiconductor's middle in r²SCAN (PAW, 480 eV). A barrier joins r²SCAN's Fermi level to the bulk's HSE06 band edges through the electrostatic potential in that middle, with spin–orbit coupling in the valence edge. It and the interface energy are means of the cell's two interfaces. The interface energy is against the bulk semiconductor and the strained contact, whose strain energy is the learned potential's, at the chemical potentials given, which are in the middle of any range that is left free, and against the pure element for any added atoms. That with no reservoir has each cell at the potentials that favour it least, of those that the two crystals allow. A relaxation has settled once its forces are under 0.12 eV/Å and the next step promises under 0.03 eV, or once they are under 0.35 eV/Å and two steps have gained under 0.03 eV.", "check_against_measurements": {"summary": "This method failed its comparison with measurements on such contacts. Against published barriers of 12 compound contacts on Si and Ge, half of them sputtered nitrides and most with one reading, it was 0.30 eV off (root mean square). The difference between two contacts was 0.36 eV off, which is worse than the 0.26 eV of predicting none, and had the right sign in only 7 of 18 pairs that differ by 0.2 eV or more. Three of the nitrides, including the worst miss, had an amorphous layer at the interface, which the calculation lacks, but it fails without them too. SiGe and interface energies are unchecked. So these values are this method's, and aren't known to be a real contact's.", "properties": {}}, "notes": ["every interface is clean and at 0 K; the search lets the outer 3 to 4 Å of each crystal mix, which for a reactive metal can take up most or all of the contact, as that may be only 11 Å thick", "the search is short and can miss the lowest arrangement, and the barriers have no image lowering or band bending", "the k-mesh is shifted to leave out the zone's centre, so states at a band's very edge aren't sampled; a negative barrier means that the Fermi level lies in the band, and its size is rough", "VASP supplied the band edges' small steps from the k-mesh to the true extrema, and the spin–orbit shift"], "caution": "Some of these results are doubtful; see the notes after them.", "electron_barrier_eV": 0.41, "hole_barrier_eV": 0.71, "hse06_band_gap_eV": 1.12, "interface_energy_J_per_m2": -0.05, "interface_energy_with_no_reservoir_J_per_m2": 0.01, "values_are": "means over the cells", "cells_without_a_result": 0, "barrier_standard_error_eV": 0.14, "barrier_standard_error_is": "from the 0.14 eV by which such a contact's cells usually scatter", "chemical_potentials_against_the_elements_eV": {"Si": 0.0, "Ti": -0.47, "Pt": -1.4}, "cells": [{"contact_face": "(110)", "contact_strains_percent": [-6.2, -6.2], "area_angstrom2": 62.8, "formula": "Pt16Si81Ti49", "electron_barrier_eV": 0.41, "hole_barrier_eV": 0.71, "interface_energy_J_per_m2": -0.05, "rough_electron_barriers_at_the_semiconductors_upper_and_lower_faces_from_the_field_in_its_middle_eV": [0.47, 0.36], "depth_of_the_deepest_atom_whose_bonding_differs_from_the_bulks_angstrom": 3.9, "k_mesh": [4, 4, 1], "largest_force_eV_per_angstrom": 0.111, "relaxation_settled": true, "thickest_mixed_layer_angstrom": 3.1, "contact_atoms": 65, "contact_atoms_over_3.6_angstrom_from_the_semiconductors": 35, "structure_from_the_learned_potential": {"lattice_angstrom": [[3.846, 5.44, 0.0], [-7.693, 5.44, 0.0], [-2.818, 3.377, 40.076]], "species": ["Ti", "Ti", "Ti", "Ti", "Pt", "Pt", "Pt", "Pt", "Ti", "Si", "Si", "Ti", "Ti", "Ti", "Ti", "Si", "Si", "Si", "Ti", "Si", "Si", "Ti", "Si", "Si", "Si", "Si", "Si", "Si", "Si", "Si", "Si", "Si", "Si", "Si", "Si", "Si", "Si", "Si", "Si", "Si", "Si", "Si", "Si", "Si", "Si", "Si", "Si", "Si", "Si", "Si", "Si", "Si", "Si", "Si", "Si", "Si", "Si", "Si", "Si", "Si", "Si", "Si", "Si", "Si", "Si", "Si", "Si", "Si", "Si", "Si", "Si", "Si", "Si", "Si", "Si", "Si", "Si", "Si", "Si", "Si", "Si", "Si", "Si", "Si", "Si", "Si", "Si", "Si", "Si", "Ti", "Si", "Si", "Ti", "Si", "Ti", "Ti", "Ti", "Ti", "Si", "Si", "Si", "Si", "Pt", "Pt", "Pt", "Pt", "Ti", "Ti", "Ti", "Ti", "Ti", "Ti", "Ti", "Ti", "Ti", "Ti", "Ti", "Ti", "Pt", "Pt", "Pt", "Pt", "Ti", "Ti", "Ti", "Ti", "Ti", "Ti", "Ti", "Ti", "Ti", "Ti", "Ti", "Ti", "Pt", "Pt", "Pt", "Pt", "Ti", "Ti", "Ti", "Ti", "Ti", "Ti", "Ti", "Ti"], "cartesian_positions_angstrom": [[-7.194, 5.448, -14.49], [-0.362, 2.812, -14.347], [-4.258, 5.532, -14.288], [-3.257, 2.754, -14.255], [-5.717, 7.507, -13.592], [-1.909, 8.876, -13.457], [2.035, 6.147, -13.348], [-1.836, 4.88, -13.278], [-4.351, 9.33, -12.469], [-3.956, 4.232, -12.068], [-1.571, 2.694, -12.006], [0.544, 4.155, -11.962], [-0.335, 7.014, -11.73], [-3.499, 6.712, -11.671], [-6.572, 5.975, -11.627], [-2.262, 8.868, -11.001], [2.47, 5.744, -10.89], [-5.505, 8.047, -10.622], [-2.245, 4.513, -10.269], [-4.712, 5.295, -9.839], [0.156, 5.27, -9.707], [-0.173, 2.521, -9.696], [-2.65, 1.952, -9.66], [-1.971, 6.901, -9.588], [-6.84, 5.853, -8.974], [-5.792, 8.092, -7.919], [-3.843, 4.151, -7.807], [0.042, 4.133, -7.646], [-1.885, 8.167, -7.636], [-1.931, 2.772, -7.598], [-3.813, 9.514, -7.684], [-1.931, 6.79, -5.753], [-5.771, 6.844, -5.837], [-1.902, 1.336, -5.735], [-3.864, 5.459, -5.814], [0.016, -0.014, -5.762], [-0.0, 5.465, -5.732], [-3.846, 4.08, -3.846], [-3.846, 9.519, -3.846], [0.0, 4.08, -3.846], [-1.923, 8.159, -3.846], [1.923, 2.72, -3.846], [-1.923, 2.72, -3.846], [-1.923, 6.8, -1.923], [-5.77, 6.8, -1.923], [-1.923, 1.36, -1.923], [-3.846, 5.44, -1.923], [0.0, 0.0, -1.923], [0.0, 5.44, -1.923], [-3.846, 4.08, 0.0], [-3.846, 9.519, 0.0], [0.0, 4.08, 0.0], [-1.923, 8.159, 0.0], [1.923, 2.72, 0.0], [-1.923, 2.72, 0.0], [-1.923, 6.8, 1.923], [-5.77, 6.8, 1.923], [-1.923, 1.36, 1.923], [-3.846, 5.44, 1.923], [0.0, 0.0, 1.923], [0.0, 5.44, 1.923], [-3.846, 4.08, 3.846], [-3.846, 9.519, 3.846], [0.0, 4.08, 3.846], [-1.923, 8.159, 3.846], [1.923, 2.72, 3.846], [-1.923, 2.72, 3.846], [-1.927, 6.77, 5.775], [-5.8, 6.806, 5.772], [-1.901, 1.373, 5.769], [-3.878, 5.454, 5.738], [-0.009, -0.018, 5.767], [0.027, 5.438, 5.818], [-3.886, 3.971, 7.551], [-1.865, 2.811, 7.635], [-3.868, 9.471, 7.674], [1.894, 2.713, 7.716], [-1.979, 8.085, 7.726], [0.037, 4.19, 7.846], [-3.781, 5.173, 9.492], [3.73, 5.486, 9.494], [-5.786, 6.657, 9.553], [-1.894, 1.557, 9.574], [-1.983, 6.742, 9.694], [0.094, 5.524, 9.941], [-5.853, 8.074, 11.489], [2.878, 4.803, 11.546], [-3.433, 3.702, 11.597], [-1.259, 2.714, 11.641], [-4.456, 5.977, 11.708], [-2.484, 7.583, 11.856], [-0.165, 6.881, 12.354], [0.53, 4.504, 12.423], [-6.703, 5.224, 12.854], [-2.262, 5.381, 13.316], [-4.185, 8.531, 13.533], [-1.212, 8.866, 13.742], [2.496, 6.15, 13.741], [1.071, 2.084, 13.858], [-0.998, 3.26, 14.02], [-4.57, 6.046, 14.182], [-0.153, 6.383, 14.707], [1.12, 4.172, 15.275], [-6.659, 5.354, 15.381], [-2.777, 2.84, 15.46], [-2.671, 6.895, 15.499], [-5.135, 7.601, 16.182], [-0.324, 1.999, 16.288], [-4.194, 4.77, 16.355], [-1.26, 4.802, 16.362], [1.115, 6.151, 17.17], [3.006, 4.804, 17.166], [-0.822, 7.525, 17.223], [-2.753, 8.915, 17.249], [-6.104, 6.177, 18.161], [-2.249, 3.432, 18.234], [-3.23, 6.166, 18.246], [0.64, 3.432, 18.165], [-4.666, 8.208, 19.124], [-0.811, 5.477, 19.136], [-4.671, 4.131, 19.146], [-0.811, 1.392, 19.123], [-3.231, 10.237, 20.096], [0.617, 7.51, 20.074], [-2.261, 7.533, 20.099], [1.592, 4.804, 20.078], [-4.677, 6.167, 21.04], [-0.808, 3.432, 21.017], [-2.746, 4.805, 21.03], [1.112, 2.074, 21.03], [-4.18, 8.888, 21.992], [-0.333, 6.169, 21.938], [-1.312, 8.882, 21.971], [2.551, 6.147, 21.961], [-6.592, 5.473, 22.953], [-2.743, 2.758, 22.87], [-2.746, 6.857, 22.924], [1.113, 4.114, 22.922], [-5.136, 7.535, 23.92], [-1.309, 4.786, 23.796], [-4.205, 4.818, 23.87], [-0.311, 2.06, 23.856], [-2.738, 8.897, 24.985], [1.111, 6.145, 24.739], [-0.834, 7.543, 24.783], [3.041, 4.786, 24.95]]}, "structure_relaxed_in_r2scan": {"lattice_angstrom": [[3.846, 5.44, 0.0], [-7.693, 5.44, 0.0], [-2.768, 3.39, 40.027]], "species": ["Ti", "Ti", "Ti", "Ti", "Pt", "Pt", "Pt", "Pt", "Ti", "Si", "Si", "Ti", "Ti", "Ti", "Ti", "Si", "Si", "Si", "Ti", "Si", "Si", "Ti", "Si", "Si", "Si", "Si", "Si", "Si", "Si", "Si", "Si", "Si", "Si", "Si", "Si", "Si", "Si", "Si", "Si", "Si", "Si", "Si", "Si", "Si", "Si", "Si", "Si", "Si", "Si", "Si", "Si", "Si", "Si", "Si", "Si", "Si", "Si", "Si", "Si", "Si", "Si", "Si", "Si", "Si", "Si", "Si", "Si", "Si", "Si", "Si", "Si", "Si", "Si", "Si", "Si", "Si", "Si", "Si", "Si", "Si", "Si", "Si", "Si", "Si", "Si", "Si", "Si", "Si", "Si", "Ti", "Si", "Si", "Ti", "Si", "Ti", "Ti", "Ti", "Ti", "Si", "Si", "Si", "Si", "Pt", "Pt", "Pt", "Pt", "Ti", "Ti", "Ti", "Ti", "Ti", "Ti", "Ti", "Ti", "Ti", "Ti", "Ti", "Ti", "Pt", "Pt", "Pt", "Pt", "Ti", "Ti", "Ti", "Ti", "Ti", "Ti", "Ti", "Ti", "Ti", "Ti", "Ti", "Ti", "Pt", "Pt", "Pt", "Pt", "Ti", "Ti", "Ti", "Ti", "Ti", "Ti", "Ti", "Ti"], "cartesian_positions_angstrom": [[-7.238, 5.477, -14.455], [-0.402, 2.84, -14.27], [-4.331, 5.531, -14.2], [-3.308, 2.812, -14.155], [-5.778, 7.502, -13.531], [-1.936, 8.858, -13.45], [1.989, 6.214, -13.348], [-1.886, 4.907, -13.214], [-4.367, 9.354, -12.568], [-4.106, 4.276, -11.883], [-1.645, 2.73, -11.896], [0.556, 4.182, -11.942], [-0.423, 7.066, -11.654], [-3.502, 6.73, -11.719], [-6.405, 5.897, -11.585], [-2.382, 8.865, -10.968], [2.588, 5.749, -10.951], [-5.479, 8.111, -10.697], [-2.293, 4.502, -10.177], [-4.505, 5.987, -9.438], [0.081, 5.247, -9.698], [-0.082, 2.512, -9.659], [-2.58, 1.831, -9.656], [-2.029, 6.897, -9.527], [-6.891, 5.677, -9.084], [-5.681, 7.854, -8.028], [-3.859, 4.21, -7.794], [0.084, 4.092, -7.66], [-1.885, 8.201, -7.611], [-1.939, 2.804, -7.626], [-3.862, 9.458, -7.655], [-1.906, 6.786, -5.753], [-5.767, 6.839, -5.833], [-1.902, 1.354, -5.758], [-3.854, 5.462, -5.78], [0.015, -0.013, -5.771], [0.023, 5.443, -5.746], [-3.846, 4.08, -3.846], [-3.846, 9.519, -3.846], [0.0, 4.08, -3.846], [-1.923, 8.159, -3.846], [1.923, 2.72, -3.846], [-1.923, 2.72, -3.846], [-1.923, 6.8, -1.923], [-5.77, 6.8, -1.923], [-1.923, 1.36, -1.923], [-3.846, 5.44, -1.923], [0.0, 0.0, -1.923], [0.0, 5.44, -1.923], [-3.846, 4.08, 0.0], [-3.846, 9.519, 0.0], [0.0, 4.08, 0.0], [-1.923, 8.159, 0.0], [1.923, 2.72, 0.0], [-1.923, 2.72, 0.0], [-1.923, 6.8, 1.923], [-5.77, 6.8, 1.923], [-1.923, 1.36, 1.923], [-3.846, 5.44, 1.923], [0.0, 0.0, 1.923], [0.0, 5.44, 1.923], [-3.846, 4.08, 3.846], [-3.846, 9.519, 3.846], [0.0, 4.08, 3.846], [-1.923, 8.159, 3.846], [1.923, 2.72, 3.846], [-1.923, 2.72, 3.846], [-1.922, 6.757, 5.765], [-5.795, 6.792, 5.764], [-1.901, 1.364, 5.755], [-3.874, 5.439, 5.746], [-0.008, -0.027, 5.767], [0.03, 5.426, 5.813], [-3.878, 3.944, 7.556], [-1.855, 2.782, 7.624], [-3.864, 9.436, 7.653], [1.892, 2.685, 7.7], [-1.976, 8.057, 7.715], [0.044, 4.175, 7.83], [-3.782, 5.151, 9.496], [3.746, 5.426, 9.484], [-5.787, 6.63, 9.544], [-1.892, 1.469, 9.522], [-1.971, 6.715, 9.682], [0.072, 5.47, 9.913], [-5.873, 8.057, 11.486], [2.89, 4.793, 11.561], [-3.419, 3.737, 11.627], [-1.271, 2.686, 11.513], [-4.409, 6.017, 11.72], [-2.4, 7.605, 11.837], [-0.068, 6.906, 12.446], [0.51, 4.488, 12.39], [-6.689, 5.237, 12.851], [-2.201, 5.522, 13.367], [-4.192, 8.502, 13.496], [-1.189, 8.907, 13.73], [2.505, 6.151, 13.71], [1.074, 2.145, 13.866], [-1.069, 3.251, 13.902], [-4.553, 6.036, 14.206], [-0.107, 6.453, 14.78], [1.139, 4.224, 15.323], [-6.732, 5.356, 15.399], [-2.737, 2.933, 15.494], [-2.654, 7.013, 15.545], [-5.132, 7.616, 16.174], [-0.353, 2.029, 16.274], [-4.228, 4.785, 16.36], [-1.269, 4.864, 16.359], [1.111, 6.188, 17.249], [2.99, 4.841, 17.288], [-0.819, 7.552, 17.322], [-2.772, 8.96, 17.381], [-6.097, 6.238, 18.186], [-2.237, 3.509, 18.24], [-3.251, 6.189, 18.235], [0.606, 3.434, 18.19], [-4.68, 8.25, 19.157], [-0.816, 5.514, 19.153], [-4.678, 4.164, 19.171], [-0.827, 1.425, 19.147], [-3.25, 10.265, 20.111], [0.615, 7.548, 20.094], [-2.257, 7.574, 20.101], [1.578, 4.844, 20.091], [-4.679, 6.209, 21.031], [-0.826, 3.451, 21.037], [-2.748, 4.84, 21.024], [1.097, 2.102, 21.046], [-4.159, 8.95, 22.033], [-0.357, 6.19, 21.958], [-1.308, 8.899, 21.988], [2.519, 6.168, 21.98], [-6.584, 5.514, 22.96], [-2.76, 2.778, 22.876], [-2.752, 6.891, 22.924], [1.105, 4.139, 22.929], [-5.146, 7.564, 23.932], [-1.341, 4.788, 23.807], [-4.201, 4.899, 23.853], [-0.28, 2.103, 23.852], [-2.738, 8.944, 24.974], [1.106, 6.166, 24.704], [-0.859, 7.59, 24.751], [3.04, 4.808, 24.901]]}}], "notes_on_the_results": {"notes": ["in its cell the two crystals have mixed, so the interface isn't abrupt: the barrier there is that of the mixed layer found, and not of the contact's own crystal and face, and the interface energy includes the heat of that reaction, as far as this thin cell and short search let it go", "the search could add or remove atoms at the chemical potentials given, as if from a reservoir, and the interface energy includes what that gained; had the two crystals been their only source, with pure elements left over, the same cells would give 0.01 J/m², or less if those elements reacted in turn"]}, "run_times": ["structure search with the learned potential PET-MAD (146 atoms): 955 s on 16 vCPUs (AMD EPYC).", "r²SCAN relaxation in our DFT code (146 atoms): 177 s on 16 vCPUs (Intel Xeon).", "r²SCAN single point in our DFT code (146 atoms): 952 s on 16 vCPUs (AMD EPYC)."]}